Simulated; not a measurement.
{"formula": "MnSb2O6Te", "space_group": "C2/c", "property": "Bader charges", "method": {"name": "r²SCAN+U (U = 1.7 eV on Mn), with Bader's analysis of the density", "program": "our DFT code", "known_error": "In our tests on over 100 crystals, our DFT code's and VASP's mean charges of an element differed by 0.01 e in the median, and by about 0.3 e at most, in perchlorates, where our DFT code's match a calculation with all the electrons."}, "notes": ["Sites are numbered by element in the order of the structure's list, and are given only where an element's atoms differ by 0.05 e or more.", "A Bader charge is not an oxidation state: in a salt it's usually smaller, and in an alloy it also counts how the atoms share the space.", "Our own script averages the atoms' charges, and gives any maximum of the density on a bond between two like atoms of a non-metal or metalloid to those atoms.", "The values leave out spin–orbit coupling.", "The remaining notes are on the crystal's structure and ground state.", "In our tests on oxides, the gap in r²SCAN with a U missed measured ones by 0.5 eV on average, and was about as often too wide as too narrow.", "r²SCAN+U can choose the wrong magnetic order, or give one to a crystal that really has none."], "caution": "The crystal's structure or ground state is in some doubt; see the notes after the results.", "structure": {"cell": {"a": 9.243, "b": 5.922, "c": 11.147, "beta": 101.34}, "sites": [["Mn", "4c", 0.25, 0.25, 0], ["Sb", "8f", 0.12, 0.2226, 0.5814], ["O", "8f", 0.0576, 0.1506, 0.0741], ["O", "8f", 0.1555, 0.0098, 0.8052], ["O", "8f", 0.1937, 0.4263, 0.4448], ["Te", "4e", 0, 0.1949, 0.25]], "relaxed_in": "r²SCAN+U (U = 1.7 eV on Mn)", "starting_structure": "a calculated one from the Open Quantum Materials Database"}, "values": {"mean_charges_e": {"Mn": 1.55, "Sb": 1.94, "O": -1.29, "Te": 2.33}, "charges_of_unlike_sites_e": {"O1": -1.31, "O2": -1.26, "O3": -1.31}, "mean_basin_volumes_Å3": {"Mn": 11.1, "Sb": 19.1, "O": 13.7, "Te": 17.9}}, "ground_state": {"method": "r²SCAN+U", "program": "our DFT code", "energy_above_hull_meV_per_atom": 194, "magnetic_order": "antiferromagnetic"}, "notes_on_the_results": {"notes": ["The remaining notes are on the crystal's structure and ground state.", "The crystal's relaxation moved far from the starting structure."]}, "run_times": {"this_property": ["Our DFT code, r²SCAN+U single point with Bader charges (40 atoms, 72 k-points, spin-polarised): 96 s on 16 vCPUs (AMD EPYC)."]}}